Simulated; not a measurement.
{"formula": "Ni7UO2(BO4)2(BO3)2", "space_group": "Pnnm", "property": "refractive index and optical absorption", "method": {"name": "r²SCAN+U by independent particles, moved to HSE06's gap, without excitons, local fields, phonons or spin–orbit coupling", "program": "dft", "known_error": "We have no test on magnets, and in our tests on 54 other crystals with direct gaps over 1.2 eV, it missed the refractive index measured below the gap by 3% on average."}, "notes": ["Spin–orbit coupling, which is left out, narrows the band gap by an estimated 0.14 eV, and may move the onsets by as much.", "The onsets share the error of HSE06's gap. In our tests on 44 magnetic insulators of 3d metals, HSE06 missed the measured gap, mostly an edge of absorption, by 0.7 eV on average, and was usually too wide.", "Coordinates of k are in the reciprocal axes of the conventional cell.", "The remaining notes are on the crystal's structure and ground state.", "In our tests on oxides of divalent Mn or Ni, the gap in r²SCAN with a U was mostly too narrow, by up to 1.8 eV.", "With spin–orbit coupling a gap in r²SCAN+U is usually too narrow, so it needn't be nearer the real one than the gap without.", "r²SCAN+U can choose the wrong magnetic order, or give one to a crystal that really has none."], "caution": "The crystal's structure or ground state is in some doubt; see the notes after the results.", "values": {"refractive_index_at_long_wavelengths": 2.03, "electronic_permittivity": 4.12, "refractive_index_at_589_nm": 2.12, "refractive_index_at_589_nm_by_polarisation": {"along a": 2.1, "along b": 2.11, "along c": 2.15}, "birefringence_at_long_wavelengths": 0.023, "birefringence_at_589_nm": 0.052, "abbe_number": null, "onset_of_direct_absorption_at_1_per_μm_eV": 2.61, "onset_above_band_gap_eV": 0.29, "onset_of_direct_absorption_at_10_per_μm_eV": 3.3, "direct_absorption_at_589_nm_per_μm": 0, "efficiency_of_an_ideal_solar_cell_0.5_μm_thick_by_direct_absorption_percent": 10.7}, "structure": {"cell": {"a": 4.504, "b": 20.228, "c": 5.869}, "sites": [["Ni", "2a", 0, 0, 0], ["Ni", "4g", 0.4995, 0.2364, 0], ["Ni", "8h", 0.0035, 0.8706, 0.2514], ["U", "2c", 0, 0.5, 0], ["B", "4g", 0.0407, 0.3066, 0], ["B", "4g", 0.4312, 0.0879, 0], ["O", "4g", 0.2539, 0.914, 0], ["O", "4g", 0.2522, 0.6749, 0], ["O", "4g", 0.2794, 0.1522, 0], ["O", "4g", 0.29, 0.4308, 0], ["O", "8h", 0.2016, 0.2949, 0.1987], ["O", "8h", 0.2071, 0.5512, 0.2953]], "relaxed_in": "r²SCAN+U (U = 2.4 eV on Ni and 1 eV on uranium)", "starting_structure": "a measured one from the Crystallography Open Database"}, "ground_state": {"method": "r²SCAN+U", "program": "dft", "energy_above_hull_meV_per_atom": 0, "magnetic_order": "antiferromagnetic"}, "notes_on_the_results": {"notes": ["Every transition is moved up by 1.22 eV, which makes the least direct gap 2.33 eV, as in HSE06. That is also its band gap, to within 0.02 eV.", "The transition across r²SCAN+U's least direct gap, at the zone-boundary point k = (0.5, 0.5, 0.5), is forbidden or nearly so: its Kane energy 2|p|²/m is under 0.01 eV. No transition at that point up to 3.0 eV higher has a mean Kane energy of 1 eV.", "Some polarisation reaches 1 per μm at 2.51 eV, and at 2.65 eV all of them do, a spread of 0.14 eV. By axis, it is first reached at 2.63 eV along a, 2.62 eV along b and 2.51 eV along c. In between, the strongest absorption falls back to 1.1 per μm, at 2.63 eV.", "Up to 9 eV, the mean ε₂, smoothed by 0.1 eV, has peaks of 1.2 at 3.4 eV, 2.6 at 5.7 eV, 2.6 at 7.1 eV and 2.6 at 8.7 eV.", "The mean index rises by 0.1013 from 656 to 486 nm, for an Abbe number of 11.0, which doesn't count, since the crystal absorbs at or near those wavelengths.", "Sunlight (AM1.5G) offers 8.6 mA/cm² above the band gap of 2.32 eV, of which a film 500 nm thick on a mirror, with no reflection at its front, absorbs 5.8. With only the radiative loss of a perfect absorber with that gap, a film's efficiency would be 10.7%. That is as uncertain as the absorption near the edge.", "The shift exceeds the gap that it corrects, so the strength of the absorption near the edge is uncertain. Where that absorption is strong, the index is uncertain too, even at long wavelengths. In a magnet one shift for all transitions is crude, and those within an ion's own shell, which colour many such crystals, are missing. If p, d or f levels of uranium form a band edge, spin–orbit coupling mixes them, which can brighten a weak or forbidden transition, though not one that parity forbids, and can shrink the spread between polarisations. r²SCAN+U misplaces the f levels of uranium, so the transitions from or to them are unreliable.", "The remaining notes are on the crystal's structure and ground state.", "The ground state's band edges weren't searched for again with spin–orbit coupling, so its gap with that may be too wide."]}, "run_times": {"this_property": ["HSE06 single point with band energies (56 atoms, 18 k-points, bands at 7 k-points, spin-polarised): 20 min on 32 vCPUs (AMD EPYC).", "r²SCAN+U single point with independent-particle optics, 2 runs (56 atoms, 100 k-points, spin-polarised): 4.8 min (1 k-point for the optics, 161 empty bands) and 1.8 h (226 empty bands, k·p interpolation between the k-points) on 16 vCPUs (AMD EPYC).", "Together these used 41 vCPU-hours."]}}